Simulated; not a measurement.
{"formula": "AgTaO3", "space_group": "R-3c", "property": "point defect", "of": {"defect": "Ta on Ag's site"}, "method": {"name": "DD-RSH-CAM supercell at one k-point, with the atoms held where r²SCAN left them after a search in PBEsol, and corrected for its size", "program": "VASP 6.6.1, with our DFT code for the band gap and the permittivities, and pydefect 0.10.1 for the correction"}, "notes": ["Each charge's spin was chosen at a k-point that splits degenerate levels, and in PBEsol unless another came close there, so a higher one may be the true one. Only the nearest neighbours are listed, so longer bonds may be left out.", "A shallow level's depth isn't the hybrid's own, since the model takes its mass and permittivity from the study in r²SCAN.", "The remaining notes are on the crystal's structure and ground state.", "r²SCAN puts Cu's and Ag's filled d levels too high, so such a compound's gap is typically 0.8 to 1.5 eV too narrow, and can close."], "caution": "Some of these results are doubtful; see the notes after them.", "structure": {"cell": {"a": 5.522, "c": 13.763}, "sites": [["Ag", "6a", 0, 0, 0.25], ["Ta", "6b", 0, 0, 0], ["O", "18e", 0.442, 0, 0.25]], "relaxed_in": "r²SCAN", "starting_structure": "a calculated one from the Materials Project"}, "values": {"host_band_gap_eV": 4.24, "stable_charges": [4, 3, 2, 1, 0], "further_charges_may_be_stable": true, "transition_levels": [{"charges": "+4/+3", "above_valence_band_eV": 4.23, "below_conduction_band_eV": 0.02, "kind": "shallow donor"}, {"charges": "+3/+2", "above_valence_band_eV": 4.24, "below_conduction_band_eV": 0.0, "kind": "shallow donor"}, {"charges": "+2/+1", "above_valence_band_eV": 4.24, "below_conduction_band_eV": 0.0, "kind": "shallow donor"}, {"charges": "+1/0", "above_valence_band_eV": 4.24, "below_conduction_band_eV": 0.0, "kind": "shallow donor"}]}, "ground_state": {"method": "r²SCAN", "program": "our DFT code", "energy_above_hull_meV_per_atom": 0, "magnetic_order": "none"}, "notes_on_the_results": {"notes": ["Charges from +4 to +2 were calculated, in a supercell of 60 atoms whose images lie 9.6 Å apart. There, at one mean-value k-point, away from Γ, VASP relaxed twelve defect structures with PBEsol, and then, with r²SCAN, the best at each charge that the defect held. A relaxation stops, often at its first step in the second functional, once it is predicted to gain under 4 meV more in the first or 8 meV in the second, and that gain is counted. One that runs out of steps may have up to 50 meV left. The size correction (after Kumagai and Oba) uses a static permittivity taken as over 200. In our DFT code's perturbation theory with r²SCAN a polar vibration is too near zero in frequency to fix the permittivity, and that vibration is taken as real and very soft.", "VASP then ran DD-RSH-CAM on three of the defect's structures and on the perfect cell, with the atoms held. Those are the states that were stable in r²SCAN or might become so, with any other spin that lay lowest in PBEsol but that neither of the two could hold, and the hybrid hasn't tested any other charge. The valence-band top is the perfect cell's highest level, moved by r²SCAN's step from its k-point to the true top, and the gap of 4.2 eV is DD-RSH-CAM's by our DFT code. These values leave out spin–orbit coupling, which narrows the ground state's gap by 0.06 eV. DD-RSH-CAM's share of exact exchange falls from 100% at short range to 17% at long range, which is the inverse of the crystal's electronic permittivity, and is half way between at 0.3 Å. Where a band edge is made of d levels whose shell isn't full, DD-RSH-CAM's gap can be far too wide: by 1 to 3 eV in the monoxides from MnO to NiO (Liu et al., 2020, J. Phys.: Condens. Matter 32, 015502). In our tests it is 0.7 eV too wide in TiO₂, whose shell is empty, and in LiCoO₂, whose cobalt has no moment, it is 6.5 eV where HSE06 gives 4.2.", "As the Fermi level rises through the gap, the defect's charge goes from +4 to +3, then +2, then +1, then 0. (+4/+3) is shallow: no deeper state of its electron was found, and a hydrogen-like model with a calculated band mass of 0.48 free-electron masses binds it by roughly 0.016 eV. (+3/+2) is shallow: no deeper state of its electron was found, and a hydrogen-like model with a calculated band mass of 0.48 free-electron masses binds it by under 0.01 eV. (+2/+1) is shallow: no supercell had that charge, and a hydrogen-like model with a calculated band mass of 0.48 free-electron masses binds it by under 0.01 eV. (+1/0) is shallow: no supercell had that charge, and a hydrogen-like model with a calculated band mass of 0.48 free-electron masses binds it by under 0.01 eV. No negative state was found to be stable in the gap.", "Counting from the valence-band top, the study from r²SCAN's energies, in HSE06's gap of 3.4 eV, has (+4/+3) shallow, about 0.016 eV from the conduction-band bottom by a hydrogen-like model; (+3/+2) shallow, under 0.01 eV from the conduction-band bottom by a hydrogen-like model; (+2/+1) shallow, under 0.01 eV from the conduction-band bottom by a hydrogen-like model; (+1/0) shallow, under 0.01 eV from the conduction-band bottom by a hydrogen-like model.", "At a charge of +4, it has 6 O at 1.97 to 2.11 Å, where Ag had 9 O at 2.44 to 2.81 Å (of which 3 O are now 3.34 to 3.39 Å away), and lies 0.6 Å off the site.", "In DD-RSH-CAM some of the charge is in a band at a charge of +3, so that state is left out.", "At a charge of +2, DD-RSH-CAM leaves a force of 1.0 eV/Å, net of any in the perfect cell, on an atom of a localised state that misses being stable by 0.01 eV, so that state might gain up to some tenths of an eV by relaxing.", "Where Ta has a partly filled d or f shell, its levels are less sure, since its structures and spins come from semilocal functionals, and a hybrid too can misplace such a shell. No run was made at a charge of +1 and 0, so a deeper state there isn't ruled out. No run was made at a negative charge, since the search stops where PBEsol shows no level of the defect's own for more electrons, so such a state isn't ruled out.", "These further numbers aren't settled. A state at a charge of +3 isn't counted, since some of the charge is in a band. If it is counted, then by DD-RSH-CAM's own states, at +4, +3 and +2, (+4/+3) lies 0.19 eV inside the conduction band. The energy of so spread an electron depends on the cell. At its one k-point, the perfect crystal's lowest empty level lies 0.38 eV above the conduction-band bottom, and the electron gains up to 0.34 eV by exchange with itself."], "on_the_method": {"known_error": "This sort of defect wasn't checked systematically, but donors' levels deeper than 0.1 eV were 0.4 eV from measured ones on average, and anion vacancies' 0.2 eV."}}, "run_times": {"this_property": ["Our DFT code, r²SCAN DFPT permittivity and Born charges with their ground state (10 atoms, 5×5×5 k-mesh, further k-points of its own for the field's response): 16 s on 16 vCPUs (AMD EPYC).", "Our DFT code, RPA@r²SCAN dielectric matrix at one q-point with its ground state (10 atoms, 4 k-points, 1,087 empty bands, 150 eV screening cutoff): 7 s on 16 vCPUs (AMD EPYC).", "Our DFT code, DD-RSH-CAM single point (10 atoms, 4×4×4 k-mesh): 22 s on 16 vCPUs (AMD EPYC).", "Our DFT code, DD-RSH-CAM's screened stand-in single point with band energies (10 atoms, 4×4×4 k-mesh, bands at 2 k-points): 25 s on 16 vCPUs (AMD EPYC).", "Our DFT code, HSE06 single point with band energies (10 atoms, 4×4×4 k-mesh, bands at 2 k-points): 22 s on 16 vCPUs (AMD EPYC).", "Our DFT code, r²SCAN single point with band energies (10 atoms, 196 k-points, bands at 4 k-points): 9 s on 4 vCPUs (AMD EPYC).", "Our DFT code, r²SCAN DFPT Γ-point phonons, permittivity and Born charges with their ground state (10 atoms, 5×5×5 k-mesh, further k-points of its own for the field's response): 20 s on 16 vCPUs (AMD EPYC).", "Our DFT code, r²SCAN DFPT Γ-point phonons with their ground state (10 atoms, 8×8×8 k-mesh): 35 s on 16 vCPUs (AMD EPYC).", "pydefect, finite-size charge corrections, 27 runs: 2 to 4 s each on 4 vCPUs, summing to 68 s.", "Its runs, timed or not, include those on the perfect crystal, and the semilocal search for the defect's structures."]}}